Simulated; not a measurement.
{"formula": "CsNdTe2", "space_group": "R-3m", "property": "relaxed structure and formation energy", "method": {"name": "r²SCAN+rVV10", "program": "our DFT code", "known_error": "On compounds with a large volume per atom in our tests, it missed measured formation enthalpies by 0.06 eV per atom and volumes by 1.7% on average. Its competing phases and elements may have used any of our builds. Put on one zero, their energies agreed within 0.13 meV per atom in nine of ten, but about one magnetic run in fifty ended in another state."}, "notes": ["A learned potential took the relaxation's first steps, and DFT finished it. No distortion of lower symmetry was looked for, except any that an order of spins or orbitals brings, so the crystal may be unstable against one.", "The values with spin–orbit coupling rest on a further run, with no atom moved. All the others leave it out. In our tests on six compounds, our DFT code and VASP differed by 0.01 eV per atom on average in the coupling's effect on the formation energy.", "The hull is built from a list of measured and predicted phases of these elements, in the same method. Most of those were relaxed by a learned potential and then loosely by DFT, which in a few left the potential's cell as it was.", "The formation energy is relative to bcc Cs, double hcp Nd and trigonal Te.", "Nd is calculated as trivalent, with its 4f electrons held in the core, so their moment and levels are left out. Its PAW file is pslibrary's, regenerated with an added f projector that was set by agreement with VASP.", "Holding 4f in the core leaves false steps in formation energy from one lanthanide to the next. The energy above the hull mostly cancels these steps. A frozen 4f shell overstates the lanthanides' contraction. In our r²SCAN tests against measured cells, insulators' volumes were typically 2% too large with Pr or Nd and 1 to 2% too small with Dy to Tm, against 0.5% too large with Y, La or Lu.", "The gap in r²SCAN+rVV10 is typically 20 to 30% too narrow, by our tests.", "With spin–orbit coupling a gap in r²SCAN+rVV10 is usually too narrow, so it needn't be nearer the real one than the gap without.", "Its values with spin–orbit coupling are our DFT code's without it, plus the changes that VASP finds in r²SCAN, since our DFT code can't add it with our PAW files that hold 4f electrons in the core."], "caution": "Some of these results are doubtful; see the notes after them.", "structure": {"cell": {"a": 4.624, "c": 26.644}, "sites": [["Cs", "3a", 0, 0, 0], ["Nd", "3b", 0, 0, 0.5], ["Te", "6c", 0, 0, 0.2324]], "relaxed_in": "r²SCAN+rVV10", "before_relaxation": {"source": "a measured one from the Crystallography Open Database", "space_group": "R-3m", "cell": {"a": 4.614, "c": 26.539}, "sites": [["Cs", "3a", 0, 0, 0], ["Nd", "3b", 0, 0, 0.5], ["Te", "6c", 0, 0, 0.2319]]}}, "values": {"formation_energy_eV_per_atom": -1.686, "energy_above_hull_meV_per_atom": 0, "band_gap_eV": 1.5, "gap_is_direct": false, "least_direct_gap_eV": 2.18, "density_g_per_cm3": 5.38, "volume_Å3_per_atom": 41.11, "magnetic_order_without_4f_moments": "none", "formation_energy_with_spin_orbit_eV_per_atom": -1.673, "band_gap_with_spin_orbit_eV": 1.21, "least_direct_gap_with_spin_orbit_eV": 1.93, "dimensions_of_bonding": 3, "is_polar": false, "nearest_neighbours_Å": {"Nd–Te": 3.19, "Cs–Te": 3.79}, "neighbours": {"Cs": "6 Te at 3.79 Å [CsTe₆ octahedron, angles 75 to 105°]", "Nd": "6 Te at 3.19 Å [NdTe₆ octahedron]", "Te": "3 Nd at 3.19 Å and 3 Cs at 3.79 Å"}, "lowest_mixture_of_other_formulas": [{"formula": "CsNd3Te5", "space_group": "Pnma", "share_of_atoms": 0.75, "formation_energy_eV_per_atom": -1.695, "structure_is_by_analogy": true}, {"formula": "Cs2Te", "space_group": "Pnma", "share_of_atoms": 0.25, "formation_energy_eV_per_atom": -1.257, "structure_is_from": "the Materials Project"}], "energy_above_that_mixture_meV_per_atom": -101}, "measured": ["Measured at an unlisted temperature: a = 4.614 Å and c = 26.539 Å (Stöwe et al., Zeitschrift für anorganische und allgemeine Chemie 629, 1925, 2003; COD 1533765). The relaxed volume is 0.8% larger. In the measured cell, the relaxed fractional coordinates put every atom within 0.02 Å of its measured place.", "Measured: volume 40.78 Å³/atom (diffraction)."], "notes_on_the_results": {"notes": ["Through its 6 Te, Nd shares edges with 6 Nd. That count leaves out Cs.", "Another structure of this formula, one built by analogy with a form of CsNdS₂, in space group P6_3/mmc, lies 1 meV per atom below the crystal, which counts as a tie, and has nearly the same volume.", "The relaxed crystal is itself among the listed phases, one from the Materials Project, and the Materials Project or the COD lists a sample in its space group.", "No moments survive from a start with parallel spins.", "The band gap is indirect, from Γ to the zone-boundary point k = (0, 0.5, 1). The least direct gap lies at the zone-boundary point k = (0, 0.5, 1). Here k is in the reciprocal axes of the conventional cell.", "In VASP's r²SCAN, the gap with spin–orbit coupling is 1.26 eV, against 1.55 eV without it. Its band edges weren't searched for again with spin–orbit coupling, so its gap with that may be too wide."]}, "run_times": {"relaxation_and_ground_state": ["Our DFT code, r²SCAN+rVV10 single point (4 atoms, 50 k-points, spin-polarised): 9 s on 4 vCPUs (AMD EPYC).", "Our DFT code, r²SCAN+rVV10 relaxation, 2 runs (4 atoms): 12 s (50 k-points, 6 steps) and 16 s (256 k-points, 4 steps) on 4 vCPUs (AMD EPYC).", "Our DFT code, r²SCAN+rVV10 single point with band energies, 2 runs (4 atoms, 50 k-points): 8 s (bands at 14 k-points) and 15 s (bands at 48 k-points) on 4 vCPUs (AMD EPYC)."]}}